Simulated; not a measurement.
{"formula": "CuAl2S4", "space_group": "I-42m", "property": "optical response and colour of a metal", "method": {"name": "r²SCAN", "program": "dft", "known_error": "In our tests on 21 metals, its reflectance near 633 nm missed the measured one by 4 percentage points in the median, but by 19 to 28 in copper, TiN and AuAl₂, and in an earlier test by 38 in VN."}, "notes": ["The spectrum is that of independent particles, without local fields or spin–orbit coupling. The free electrons' damping isn't calculated, but taken as 0.1 eV. The transitions between bands are smeared by 0.1 eV, and their lifetimes, which would smooth peaks and dips, are left out.", "A reflectance is a flat surface's at normal incidence, and the colour is that of its mirror reflection in daylight. They and ε are means over polarisations. The film is free-standing and has that mean ε, and the sunlight is AM1.5G. The sphere is far smaller than the wavelength, and a value for a range is a mean over photon energy. The dip is the lowest clear local minimum from 390 to 750 nm, and its place is only rough.", "These are the figures of the magnetic order that is given, and can change much with that order. The plasma energy and colour can be far off if the moments are false.", "The lowest plasmon is taken as the first energy at which ε₁ rises through zero with an ε₂ under 2, or under 5 if that zero is sharp. The strongest peak of energy loss can lie far higher.", "The remaining notes are on the crystal's structure and ground state.", "r²SCAN can give a metal moments that are too large, or that the real one lacks, and can choose the wrong order."], "caution": "The crystal's structure or ground state is in some doubt; see the notes after the results.", "values": {"unscreened_plasma_energy_of_free_electrons_eV": 1.71, "least_unscreened_plasma_energy_over_polarisations_eV": 1.04, "polarisation_of_plasmon_and_onset": "across c", "lowest_plasmon_eV": 1.05, "interband_onset_eV": null, "width_of_clear_window_above_plasmon_eV": 0.0, "reflectance_percent": {"450 nm": 13, "550 nm": 10, "633 nm": 8, "650 nm": 9}, "permittivity_at_633_nm": {"ε1": 2.7, "ε2": 1.3}, "dip_in_reflectance": {"wavelength_nm": 610, "reflectance_percent": 8}, "interband_ε2": {"0.5 eV": 9.1, "0.75 eV": 4.9, "1 eV": 0.91, "1.25 eV": 2.7, "1.5 eV": 3.4, "2 eV": 1.1, "3 eV": 0.46, "5 eV": 2.6}, "colour_CIELAB": {"L*": 37, "a*": -2, "b*": -9, "C*": 9}, "sunlight_absorbed_by_an_opaque_piece_percent": 81, "daylight_through_a_10_nm_film_percent": 91, "width_of_hyperbolic_range_eV": 0.21, "absorption_of_a_small_sphere_in_water_um2_per_um3": {"400 to 700 nm": 3.5, "700 to 1350 nm": 12}, "mean_interband_ε2_from_800_to_2500_nm": 3.5}, "structure": {"cell": {"a": 5.079, "c": 11}, "sites": [["Cu", "2a", 0, 0, 0], ["Al", "4d", 0, 0.5, 0.25], ["S", "8i", 0.2448, 0.2448, 0.3749]], "relaxed_in": "r²SCAN", "starting_structure": "a calculated one from the Alexandria database"}, "ground_state": {"method": "r²SCAN", "program": "dft", "energy_above_hull_meV_per_atom": 75, "magnetic_order": "ferromagnetic", "kind_of_order_is_decided_in_this_method": false}, "notes_on_the_results": {"notes": ["The free electrons' plasma energy is 1.71 eV (2.0 across c and 1.0 along c). The plasmon is given for light polarised across c, where the crystal conducts best. With the transitions between bands, the lowest plasmon lies at 1.05 eV, where that polarisation's ε₁ rises through zero and ε₂, with the free electrons' part, is 1.5. By axis, the lowest plasmons are: 1.05 eV across c and none under 8 eV (a zero at 0.53 eV is too damped) along c.", "Up to 8 eV, the mean ε₂ of the transitions between bands has local peaks of 3.3 at 1.4 eV and 0.75 at 3.5 eV. For light polarised across c, the ε₂ of the transitions between bands is already over 1 at 0.3 eV, the lowest energy that is looked at, so no onset is given. But it falls under 1 higher up. Counting only energies below 5 eV, it stays there longest from 2.00 eV, and that stretch ends at 4.52 eV. It is over 1 at the plasmon, so no clear window, in which it would stay under 1, opens there.", "At 633 nm, depending on the polarisation, it reflects 7% across c and 11% along c, a contrast of 4 points.", "Between 0.5 and 5 eV, a small sphere of it in water absorbs with its most prominent peak at 0.95 eV, where its cross-section for each volume is 36 μm² per μm³ and ε is −3.2 + 1.8i for the polarisation that absorbs most. The sphere's plasmon needs ε₁ near −3.5 and a small ε₂.", "From 0.79 eV to 1.00 eV the crystal is hyperbolic: ε₁ is negative for one polarisation and positive for another, and in both larger in size than ε₂. The loss matters least at 0.92 eV, where ε is −4.2 + 2.4i across c and 4.0 + 1.3i along c. Its lower end is set by the negative ε₁, and just beyond it ε is −6.5 + 6.6i across c. Its upper end is set by the negative ε₁, and just beyond it ε is −1.2 + 1.4i across c.", "The remaining notes are on the crystal's structure and ground state.", "Another structure of this formula, one from OQMD in space group Fd-3m, lies 28 meV per atom below the crystal.", "The magnetic order is undecided, since the lowest states are too close to rank with confidence."]}, "run_times": {"this_property": ["r²SCAN single point with independent-particle optics (7 atoms, 600 k-points, 67 bands, k·p interpolation between the k-points, spin-polarised): 1.8 min on 4 vCPUs (AMD EPYC)."]}}